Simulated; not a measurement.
{"formula": "Cs2Hg3S4", "space_group": "Ibam", "property": "relaxed structure and ground state", "method": {"name": "r²SCAN+D4", "program": "dft", "in_general": "The crystal is relaxed with density functional theory in a plane-wave PAW code, using r²SCAN+D4, with spin. That is r²SCAN, a meta-GGA functional, with the D4 correction for dispersion forces. DFT starts from a learned potential's guess (PET-MAD or PET-OMat) where that lies near the starting structure, and from the starting structure too where the guess goes far. A few collinear magnetic orders are tried wherever a moment survives, and the relaxation keeps the starting symmetry unless such an order lowers it. All this is at 0 K, for perfectly ordered crystals, without zero-point energy, spin–orbit coupling or a Hubbard U. D4 adds an attraction between pairs of atoms, whose strength goes by their elements, their numbers of neighbours and their estimated charges, and a term for triples. For many elements the pairs' strength can change abruptly with the number of neighbours, which put steps of up to 40 meV per atom in the energies of their measured crystals as we scaled the cells. Such steps turned up with Be, Na, Mg, K, Ca, Cr, Mn, Fe, Co, Ni, Rb, Sr, Tc, Ru, Pd, In, Sn, Cs, Ba, Eu, Re, Os, Tl and Pb, though seldom with some of them. Smaller ones, of up to about 7 meV per atom, also turned up with some of the other elements, most often Mo and W."}, "notes": ["The dispersion term of r²SCAN+D4 can change abruptly with an atom's number of neighbours. As we scaled measured crystals' cells, this put steps of up to 5 meV per atom in the energies of some with Cs. We didn't check this crystal or its elements' references for such a step. One could make its cell and energy wrong."], "values": {"volume_Å3_per_atom": 29.57, "density_g_per_cm3": 6.21, "formation_energy_eV_per_atom": -0.733, "band_gap_eV": 2.28, "least_direct_gap_eV": 2.3, "magnetic_order": "none"}, "structure": {"cell": {"a": 6.294, "b": 11.697, "c": 14.459}, "sites": [["Cs", "8j", 0.2419, 0.3792, 0], ["Hg", "4a", 0, 0, 0.25], ["Hg", "8g", 0, 0.3444, 0.25], ["S", "16k", 0.2226, 0.1319, 0.1423]], "relaxed_in": "r²SCAN+D4", "starting_structure": "a measured one from the Crystallography Open Database", "before_relaxation": {"space_group": "Ibam", "cell": {"a": 6.278, "b": 11.601, "c": 14.431}, "sites": [["Cs", "8j", 0.2418, 0.3788, 0], ["Hg", "4a", 0, 0, 0.25], ["Hg", "8g", 0, 0.3402, 0.25], ["S", "16k", 0.2205, 0.1316, 0.143]]}}, "measured": ["Measured at 293 K: a = 6.278 Å, b = 11.601 Å and c = 14.431 Å (Islam et al., Chemistry of Materials, 2014; COD 4002165). The relaxed volume is 1.3% larger. In the measured cell, the relaxed fractional coordinates put every atom within 0.05 Å of its measured place."], "notes_on_the_results": {"notes": ["Relaxed Cs₂Hg₃S₄: space group Ibam, 18 atoms in the primitive cell, 29.57 Å³ per atom, 6.21 g/cm³", "Neighbours: Cs has 8 S at 3.55 to 3.86 Å [CsS₈ cube]. Hg1 has 4 S at 2.60 Å [HgS₄ tetrahedron, angles 106 to 115°]. Hg2 has 4 S (2 at 2.36 and 2 at 3.25 Å, the nearest two 166° apart) [HgS₄, with angles of 80, 95 and 166°]. S has 3 Hg (1 at 2.36, 1 at 2.60 and 1 at 3.25 Å, the nearest two 94° apart) and 4 Cs at 3.55 to 3.86 Å. The shortest Hg–Hg distance is 3.64 Å and Cs–Hg 3.94 Å.", "Formation energy: −0.733 eV per atom, from bcc Cs (space group Im-3m), solid Hg (space group R-3m) and orthorhombic S₈ (space group Fddd).", "Magnetism: no moments survive from a start with parallel spins.", "Band gap (r²SCAN+D4): 2.28 eV, indirect, from a point near k = (0.2, 0, 0) to Γ. At their nearest, the two edges' k-points lie 0.20 Å⁻¹ apart. The least direct gap is 2.30 eV, at Γ. Here k is in the reciprocal axes of the conventional cell."]}, "run_times": {"this_calculation": ["r²SCAN+D4 single point, 2 runs (18 atoms): 26 s (80 k-points) and 50 s (24 k-points, spin-polarised) on 4 vCPUs (AMD EPYC).", "r²SCAN+D4 relaxation (18 atoms, 24 k-points, 5 steps): 5 s on 16 vCPUs (AMD EPYC).", "r²SCAN+D4 single point with band energies, 2 runs (18 atoms, 24 k-points): 5 s (bands at 19 k-points) and 10 s (bands at 59 k-points) on 16 vCPUs (AMD EPYC).", "Together these used 10 vCPU-minutes."]}}